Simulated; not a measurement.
{"formula": "CuMg2GaS4", "space_group": "I-42m", "property": "elastic stiffness", "method": {"name": "r²SCAN, from the stresses under strains of about 1% with the atoms relaxed, at 0 K", "program": "dft", "known_error": "In our tests of r²SCAN on semiconductors and insulators without moments, the bulk modulus was typically 6% from the measured one (167 crystals), and the shear modulus 4%, mostly too high (57)."}, "notes": ["The constants are the independent ones, in Voigt's notation, with x along a and y in the plane of a and b.", "The first three moduli are a polycrystal's, as Hill's means of Reuss's and Voigt's bounds, and they give the sound speeds and the Debye temperature. The hydrostatic bulk modulus is a single crystal's, in the limit of zero pressure. The minimum conductivity is Cahill's estimate of what vibrations alone would carry in the same solid fully disordered, at high temperature, and isn't the crystal's.", "An elastically stable crystal can still have unstable vibrations.", "The remaining notes are on the crystal's structure and ground state.", "r²SCAN puts Cu's and Ag's filled d levels too high, so such a compound's gap is typically 0.6 to 1.1 eV too narrow, and can close."], "structure": {"cell": {"a": 5.494, "c": 10.919}, "sites": [["Cu", "2a", 0, 0, 0], ["Mg", "4d", 0, 0.5, 0.25], ["Ga", "2b", 0, 0, 0.5], ["S", "8i", 0.2464, 0.2464, 0.384]], "relaxed_in": "r²SCAN", "starting_structure": "a calculated one, made by putting other elements into a structure from the Materials Project or the Crystallography Open Database and relaxing it with the learned potential PET-OMat"}, "values": {"bulk_modulus_GPa": 69.9, "shear_modulus_GPa": 26.6, "young_modulus_GPa": 70.8, "poisson_ratio": 0.33, "elastically_stable": true, "elastic_constants_GPa": {"C11": 89.3, "C12": 59.6, "C13": 59.0, "C33": 96.1, "C44": 34.9, "C66": 42.1}, "density_g_per_cm3": 3.13, "hydrostatic_bulk_modulus_GPa": 69.8, "bulk_modulus_bounds_GPa": [69.8, 70.0], "shear_modulus_bounds_GPa": [24.3, 28.9], "universal_anisotropy_index": 0.94, "bulk_over_shear_modulus": 2.63, "young_moduli_along_x_y_z_GPa": [42.8, 42.8, 49.3], "linear_compressibilities_along_x_y_z_per_TPa": [5.05, 5.05, 4.21], "longitudinal_sound_speed_km_per_s": 5.81, "transverse_sound_speed_km_per_s": 2.92, "mean_sound_speed_km_per_s": 3.27, "debye_temperature_K": 355, "minimum_lattice_thermal_conductivity_W_per_m_K": 0.86}, "ground_state": {"method": "r²SCAN", "program": "dft", "energy_above_hull_meV_per_atom": 38, "magnetic_order": "none"}, "run_times": {"this_property": ["r²SCAN relaxation in a fixed cell for the elastic constants, 3 runs (8 atoms, 147 k-points, 5 steps): 24 to 34 s each on 4 vCPUs, summing to 90 s.", "r²SCAN relaxation in a fixed cell for the elastic constants, 2 runs (8 atoms, 147 k-points): 5 s (1 step) and 23 s (5 steps) on 16 vCPUs (AMD EPYC).", "Together these used 13 vCPU-minutes."]}}